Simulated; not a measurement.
{"material": "amorphous SiO₂/largely crystalline HfO₂ with an oxide layer of Tb, at 10.9×10¹⁴ cations/cm²", "family": "thinner and thicker dipole layers between amorphous silica and largely crystalline hafnia", "design": {"dopant": "Tb", "codopant": null, "share": 50, "cations": 12}, "added_cations_1e14_per_cm2": {"Tb": 10.88}, "method": "Learned potentials made this structure. NEP89 quenched the two films, and PET-MAD relaxed them, and then, with every mass set to 25 u, melted the middle of the stack at 5000 K, held it at 3200 K for 4.5 ps, cooled it to 1400 K in 9 ps and then to 100 K, and relaxed it. r²SCAN in our DFT code at 500 eV (PAW, Γ point, dipole correction) then relaxed it for up to 12 steps, towards 0.12 eV/Å. Atoms tagged 0 stayed where the potentials put them, and those tagged 2 moved as one body. The undoped stacks' and crystalline oxides' values were calculated beforehand in our DFT code, with the same PAW files. A threshold shift is the vacuum step of a blank, which is the same stack with a layer of HfO₂, less this stack's. The learned potential is poor for open 4f shells, so it melted Y in place of Tb, and only the DFT relaxation tells the two apart. There Tb is trivalent, with its 4f electrons held in the core, so their levels are left out of the gap. The blank's layer has as many cations as this one. What HSE06 adds to the blank is taken from a blank with eight. No cell was tested for whether bonds still join the silica to the hafnia.", "check_against_measurements": "At this dose the method failed its check. With La, Al and Y, mean shifts from the blank were 0.37 V off, where predicting no shift gives 0.29, though the three came out in the measured order. From the stack with no layer, which wasn't the check's zero, they were 0.20 V off. The measured values were interpolated or scaled from other doses, and the other elements and quantities are unchecked at this one. No measured shift was compared for Tb.", "limits": "There is no silicon channel, gate metal or fixed charge, and the layer was put at the interface by hand. The potentials have no explicit long-range electrostatics. PET-MAD's energies favour large dipoles more than r²SCAN's do, so it probably exaggerates differences between layers. The slab's free faces can set its gap. The melt's height is fixed by an assumed volume for each oxide, which the added thickness mostly repeats.", "note": "This is one small glass. Its step scatters from glass to glass by 0.6 to 1.2 V, depending on the layer, so only the mean of many is a prediction. A state's shares are as our DFT code divides it among the atoms, and another division would give other shares.", "caution": "Some of these results are doubtful; see the notes after them.", "zero_of_the_shifts": "The blank only adds HfO₂ to HfO₂, which should shift nothing, yet its vacuum step lies 0.41 ± 0.05 V from that of the stack with no layer, for an unknown cause. So the zero of these shifts is unsure by about that much, and those from the blank were mostly more negative than the measured ones.", "threshold_shift_of_all_cells_V": {"mean": -0.633, "standard_error": 0.089, "cells": 128, "mean_from_the_stack_with_no_layer": -0.223}, "r2SCAN": {"vacuum_step_hafnia_less_silica_eV": -0.979, "slab_gap_eV": 3.777, "highest_filled_state_shares": {"O": 0.94, "Si": 0.02, "Hf": 0.01, "Tb": 0.02}, "lowest_empty_state_shares": {"O": 0.57, "Si": 0.39, "Hf": 0.0, "Tb": 0.04}, "threshold_shift_V": -0.09, "largest_force_left_eV_per_angstrom": 0.203, "dopants": {"Tb": {"effective_coordination_number": 5.09, "oxygen_bond_angstrom": 2.269, "share_of_its_oxygens_on_Si": 0.43, "share_of_its_oxygens_on_Hf": 0.49}}, "Si_O_Si_bridges": 40, "oxygens_on_one_Si": 15, "O_O_bonds": 0}, "HSE06_on_that_structure": {"vacuum_step_hafnia_less_silica_eV": -1.101, "slab_gap_eV": 4.857}, "structure_from_the_learned_potentials": {"cell_angstrom": [10.5, 10.5, 31.0], "elements": "O O Si O Si O Si O O O O Si O Si O O Si O O O O O O Si O O O O Si O O O Si Si Si O O Si O O Si O Si O O Si Si O O Si O Si Si O Si Si O O O O O O O O O O O Si O O Si Si O O Hf Hf O O O Hf Hf O O O O Hf Hf O Hf O Hf Hf O O O O O O O Hf Hf O O O O O O O O O Hf Hf O O O Hf Hf O O Hf O Hf O O O O Hf O Hf Hf O Hf Hf O O O O O Hf O Hf O O O O O Tb O O O Tb Tb Tb O O O O O O Tb Tb Tb O O Tb O Tb O Tb O Tb O O Tb", "tags": "000011001110110101010000001100001000010110110011101011110100011001001010111221221112122122212111212211112111122112121222212221112221122212121221111111111111111111111111111111", "positions_angstrom": [[2.664, 7.051, 7.684], [5.564, 3.476, 8.156], [6.219, 0.589, 7.186], [2.446, 10.055, 9.096], [5.673, 5.408, 14.41], [5.769, 0.344, 10.494], [6.163, 3.412, 6.655], [1.375, 8.033, 5.651], [2.523, 0.74, 12.495], [7.014, 7.059, 10.575], [5.704, 2.313, 12.642], [8.824, 4.387, 7.473], [2.181, 6.159, 11.836], [5.376, 7.963, 17.862], [7.292, 1.156, 8.298], [8.433, 6.032, 12.57], [5.41, 6.345, 6.162], [3.912, 7.13, 10.023], [6.736, 7.254, 5.852], [0.017, 10.248, 10.182], [0.376, 8.959, 7.903], [8.032, 5.595, 8.153], [9.531, 3.603, 8.713], [0.558, 3.048, 8.735], [3.46, 4.846, 8.734], [6.916, 9.828, 6.451], [4.851, 4.444, 15.452], [7.622, 2.288, 10.74], [0.179, 8.973, 6.304], [4.008, 6.889, 5.468], [3.392, 2.081, 8.756], [5.607, 4.732, 5.838], [8.418, 4.894, 13.723], [7.649, 8.38, 6.643], [3.836, 6.4, 8.611], [9.908, 4.815, 6.333], [5.872, 1.86, 6.189], [7.327, 2.203, 12.393], [5.21, 6.528, 7.76], [1.471, 8.071, 10.274], [8.761, 10.093, 13.48], [7.77, 8.082, 8.254], [2.719, 7.459, 11.106], [9.316, 7.098, 10.279], [9.162, 8.438, 6.006], [3.307, 0.58, 8.133], [8.02, 6.858, 9.252], [8.42, 10.201, 15.031], [8.452, 8.686, 12.541], [0.934, 4.253, 6.227], [0.508, 4.888, 19.727], [4.21, 3.451, 9.019], [6.859, 1.218, 9.842], [3.367, 3.675, 12.983], [0.996, 9.307, 9.357], [4.767, 3.66, 12.22], [0.987, 2.714, 5.606], [4.662, 3.497, 10.6], [1.383, 4.032, 7.756], [1.86, 5.415, 5.594], [4.829, 0.07, 7.882], [0.956, 2.985, 10.3], [7.74, 0.701, 12.746], [2.594, 0.757, 6.678], [7.766, 3.491, 6.674], [6.064, 9.063, 16.949], [0.278, 0.039, 5.798], [2.464, 6.873, 6.064], [3.38, 8.445, 12.226], [0.528, 1.597, 7.987], [8.312, 7.336, 11.617], [1.073, 1.298, 6.457], [2.937, 8.666, 19.994], [8.461, 8.19, 20.218], [6.969, 4.958, 21.416], [2.493, 8.615, 25.112], [1.022, 8.618, 23.718], [3.277, 1.838, 15.843], [8.993, 8.626, 23.511], [2.494, 1.613, 25.111], [6.698, 8.612, 21.113], [7.836, 10.458, 21.295], [6.154, 6.812, 21.807], [1.347, 10.366, 25.532], [0.06, 1.644, 19.91], [2.494, 5.111, 25.109], [10.41, 3.364, 23.996], [8.618, 0.038, 18.408], [7.747, 5.117, 25.096], [3.792, 6.864, 25.482], [5.156, 6.866, 24.006], [1.459, 1.682, 21.458], [3.79, 10.364, 25.487], [1.896, 4.145, 16.896], [8.647, 3.256, 18.129], [0.658, 0.918, 16.757], [8.993, 1.616, 23.514], [3.769, 7.846, 17.387], [1.025, 5.114, 23.713], [5.154, 10.365, 24.008], [1.588, 4.984, 21.462], [8.637, 5.42, 20.418], [2.664, 0.024, 21.641], [0.19, 10.329, 21.853], [3.739, 8.619, 23.526], [3.205, 5.276, 20.26], [0.393, 8.782, 19.658], [2.687, 3.307, 21.763], [5.421, 1.588, 20.015], [6.269, 8.617, 23.712], [5.158, 3.364, 24.005], [9.47, 3.48, 19.896], [7.971, 2.987, 21.163], [6.271, 1.614, 23.719], [1.767, 8.949, 15.556], [10.412, 6.866, 23.994], [1.575, 8.787, 21.412], [9.044, 6.869, 25.464], [6.601, 10.363, 25.53], [7.746, 8.617, 25.097], [8.997, 5.118, 23.511], [2.91, 3.684, 15.113], [1.346, 3.366, 25.532], [9.042, 10.368, 25.474], [3.743, 1.612, 23.525], [9.219, 6.3, 17.673], [9.402, 10.146, 20.07], [5.662, 6.357, 17.906], [7.748, 1.614, 25.102], [10.408, 10.368, 23.999], [3.791, 3.361, 25.481], [4.023, 10.418, 20.066], [6.642, 1.544, 21.559], [6.271, 5.117, 23.711], [6.602, 3.369, 25.527], [1.349, 6.863, 25.527], [0.803, 6.891, 21.777], [9.042, 3.367, 25.467], [9.908, 6.761, 19.357], [3.743, 5.112, 23.525], [4.234, 3.409, 20.269], [1.025, 1.617, 23.717], [6.603, 6.867, 25.525], [5.525, 3.374, 21.974], [1.303, 2.849, 14.172], [5.211, 6.905, 14.493], [1.91, 8.953, 17.733], [0.18, 3.42, 21.874], [10.288, 0.124, 13.254], [3.55, 0.111, 18.046], [3.318, 7.856, 14.467], [3.306, 5.741, 18.131], [0.729, 1.159, 11.535], [7.26, 5.134, 14.838], [9.878, 4.962, 14.368], [5.642, 4.883, 12.826], [8.21, 3.384, 13.05], [4.248, 9.983, 14.45], [2.078, 5.667, 14.707], [1.655, 0.532, 14.72], [1.181, 4.678, 12.874], [4.405, 10.402, 12.361], [6.028, 4.472, 19.796], [1.282, 6.823, 17.98], [6.384, 4.018, 17.565], [4.173, 3.598, 18.238], [5.119, 0.383, 16.322], [2.831, 1.772, 19.885], [8.738, 1.188, 16.723], [5.542, 8.713, 19.463], [0.335, 5.627, 16.332], [6.606, 1.984, 16.63], [5.388, 10.21, 21.807], [2.2, 2.047, 17.781]]}, "structure_after_r2SCAN": {"cell_angstrom": [10.5, 10.5, 31.0], "elements": "O O Si O Si O Si O O O O Si O Si O O Si O O O O O O Si O O O O Si O O O Si Si Si O O Si O O Si O Si O O Si Si O O Si O Si Si O Si Si O O O O O O O O O O O Si O O Si Si O O Hf Hf O O O Hf Hf O O O O Hf Hf O Hf O Hf Hf O O O O O O O Hf Hf O O O O O O O O O Hf Hf O O O Hf Hf O O Hf O Hf O O O O Hf O Hf Hf O Hf Hf O O O O O Hf O Hf O O O O O Tb O O O Tb Tb Tb O O O O O O Tb Tb Tb O O Tb O Tb O Tb O Tb O O Tb", "tags": "000011001110110101010000001100001000010110110011101011110100011001001010111221221112122122212111212211112111122112121222212221112221122212121221111111111111111111111111111111", "positions_angstrom": [[2.664, 7.051, 7.684], [5.564, 3.476, 8.156], [6.219, 0.589, 7.186], [2.446, 10.055, 9.096], [5.765, 4.912, 14.355], [6.084, -0.228, 10.428], [6.163, 3.412, 6.655], [1.375, 8.033, 5.651], [2.682, 0.311, 12.282], [6.948, 6.928, 10.516], [5.766, 1.887, 12.465], [8.824, 4.387, 7.473], [2.09, 5.871, 11.517], [5.488, 7.208, 17.418], [7.292, 1.156, 8.298], [8.232, 5.637, 12.458], [5.41, 6.345, 6.162], [3.886, 7.163, 9.999], [6.736, 7.254, 5.852], [-0.007, 10.269, 10.156], [0.376, 8.959, 7.903], [8.032, 5.595, 8.153], [9.531, 3.603, 8.713], [0.558, 3.048, 8.735], [3.46, 4.846, 8.734], [6.916, 9.828, 6.451], [4.846, 3.892, 15.252], [7.868, 1.759, 10.8], [0.179, 8.973, 6.304], [4.008, 6.889, 5.468], [3.392, 2.081, 8.756], [5.607, 4.732, 5.838], [8.428, 4.482, 13.573], [7.649, 8.38, 6.643], [3.836, 6.4, 8.611], [9.908, 4.815, 6.333], [5.872, 1.86, 6.189], [7.407, 1.73, 12.4], [5.21, 6.528, 7.76], [1.4, 8.043, 10.239], [8.858, 9.613, 13.423], [7.77, 8.082, 8.254], [2.59, 7.282, 11.011], [9.274, 6.847, 10.261], [9.162, 8.438, 6.006], [3.307, 0.58, 8.133], [7.984, 6.818, 9.22], [8.624, 9.438, 14.97], [8.471, 8.301, 12.467], [0.934, 4.253, 6.227], [0.738, 3.985, 19.284], [4.21, 3.451, 9.019], [7.092, 0.772, 9.835], [3.423, 3.258, 12.71], [0.98, 9.324, 9.354], [4.887, 3.273, 12.102], [0.987, 2.714, 5.606], [4.817, 3.369, 10.512], [1.383, 4.032, 7.756], [1.86, 5.415, 5.594], [4.829, 0.07, 7.882], [0.965, 2.967, 10.315], [7.73, 0.272, 12.948], [2.594, 0.757, 6.678], [7.766, 3.491, 6.674], [6.179, 8.368, 16.593], [0.278, 0.039, 5.798], [2.464, 6.873, 6.064], [3.225, 8.071, 12.263], [0.528, 1.597, 7.987], [8.247, 6.984, 11.573], [1.073, 1.298, 6.457], [3.08, 7.779, 19.538], [8.592, 7.336, 19.772], [7.204, 4.039, 21.001], [2.712, 7.685, 24.639], [1.241, 7.688, 23.246], [3.321, 1.178, 15.468], [9.212, 7.696, 23.039], [2.713, 0.683, 24.639], [6.832, 7.705, 20.693], [8.01, 9.481, 21.055], [6.351, 5.885, 21.355], [1.566, 9.436, 25.06], [0.364, 0.8, 19.43], [2.712, 4.181, 24.637], [10.629, 2.434, 23.524], [8.558, -0.432, 18.326], [7.966, 4.187, 24.623], [4.011, 5.934, 25.009], [5.375, 5.936, 23.534], [1.693, 0.803, 21.025], [4.009, 9.434, 25.014], [1.997, 3.377, 16.564], [8.981, 2.586, 17.635], [0.784, 0.132, 16.447], [9.212, 0.686, 23.041], [3.884, 7.07, 16.897], [1.244, 4.184, 23.24], [5.373, 9.435, 23.536], [1.804, 4.09, 21.01], [8.885, 4.52, 20.062], [2.841, -0.895, 21.209], [0.365, 9.462, 21.402], [3.958, 7.689, 23.053], [3.426, 4.412, 19.841], [0.51, 7.949, 19.245], [2.903, 2.436, 21.342], [5.638, 0.676, 19.527], [6.488, 7.686, 23.24], [5.376, 2.434, 23.533], [9.715, 2.59, 19.462], [8.186, 2.049, 20.669], [6.49, 0.684, 23.247], [1.754, 8.194, 15.249], [10.631, 5.936, 23.522], [1.737, 7.9, 20.954], [9.263, 5.939, 24.992], [6.82, 9.433, 25.058], [7.965, 7.687, 24.625], [9.216, 4.187, 23.038], [2.929, 3.005, 14.752], [1.565, 2.436, 25.06], [9.261, 9.438, 25.002], [3.962, 0.682, 23.053], [9.292, 5.507, 17.379], [9.507, 9.269, 19.752], [5.794, 5.611, 17.488], [7.967, 0.684, 24.629], [10.627, 9.438, 23.526], [4.01, 2.431, 25.009], [4.204, 9.544, 19.645], [6.849, 0.625, 21.068], [6.49, 4.187, 23.239], [6.821, 2.439, 25.054], [1.568, 5.933, 25.055], [0.959, 5.991, 21.29], [9.26, 2.437, 24.994], [10.083, 5.913, 19.023], [3.962, 4.181, 23.053], [4.458, 2.55, 19.825], [1.244, 0.686, 23.244], [6.822, 5.937, 25.053], [5.756, 2.443, 21.508], [1.281, 2.34, 13.738], [5.408, 6.428, 14.424], [1.997, 8.174, 17.4], [0.392, 2.511, 21.419], [10.342, -0.291, 13.121], [3.645, -0.694, 17.641], [3.384, 7.133, 14.315], [3.474, 4.923, 17.693], [0.844, 1.066, 11.629], [7.345, 4.575, 14.803], [9.948, 4.625, 14.025], [5.755, 4.447, 12.767], [8.264, 2.952, 12.988], [4.285, 9.391, 14.269], [2.182, 5.052, 14.465], [1.804, -0.272, 14.46], [1.209, 4.292, 12.534], [4.523, 9.856, 12.204], [6.264, 3.618, 19.364], [1.406, 6.009, 17.65], [6.628, 3.355, 17.14], [4.35, 2.768, 17.83], [5.272, -0.254, 16.057], [3.091, 0.905, 19.514], [8.918, 0.502, 16.493], [5.652, 7.87, 19.049], [0.398, 4.828, 16.062], [6.806, 1.35, 16.224], [5.545, 9.313, 21.345], [2.3, 1.295, 17.469]]}, "notes_on_the_results": {"known_limit": "Where our DFT code holds a lanthanide's 4f shell in the core, it uses pslibrary's PAW files with an added f projector. That projector was set by agreement with VASP, so a repeat in VASP isn't wholly independent. "}, "run_times": ["melt and quench of 2 cells with the learned potential PET-MAD, 64 runs (174 atoms): 2,714 to 5,619 s each on 4 vCPUs (AMD EPYC, Intel Xeon).", "r²SCAN relaxation in our DFT code, 128 runs (174 atoms): 144 to 793 s each on 16 vCPUs (AMD EPYC, Intel Xeon).", "HSE06 single point in our DFT code, 4 runs (174 atoms): 538 to 1,112 s each on 16 vCPUs (AMD EPYC, Intel Xeon)."]}